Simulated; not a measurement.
{"formula": "Li4CaB10O16(OH)4", "space_group": "Pnc2", "property": "band gap under pressure", "method": {"name": "r²SCAN, from cells of slightly less and more volume with the shape and atoms relaxed, at 0 K", "program": "dft", "known_error": "In our tests of r²SCAN on nine mostly stiff crystals without moments, the gap's dE/d ln V was on average 1.0 eV from the measured one and its dE/dP 7 meV per GPa, though a soft crystal's error per GPa can be many times that."}, "notes": ["The remaining notes are on the crystal's structure and ground state.", "The gap in r²SCAN is typically 20 to 30% too narrow, by our tests."], "structure": {"cell": {"a": 8.284, "b": 8.793, "c": 9.335}, "sites": [["Li", "4c", 0.1767, 0.057, 0], ["Li", "4c", 0.3246, 0.5464, 0.1907], ["Ca", "2a", 0, 0, 0.372], ["H", "4c", 0.3194, 0.1211, 0.3649], ["H", "4c", 0.3147, 0.6475, 0.7686], ["B", "2a", 0, 0, 0.7206], ["B", "2b", 0.5, 0, 0.9676], ["B", "4c", 0.0714, 0.7484, 0.608], ["B", "4c", 0.1821, 0.225, 0.752], ["B", "4c", 0.3165, 0.7231, 0.4516], ["B", "4c", 0.4304, 0.2399, 0.0945], ["O", "4c", 0.0665, 0.1811, 0.1611], ["O", "4c", 0.0976, 0.5976, 0.1191], ["O", "4c", 0.1016, 0.0932, 0.8077], ["O", "4c", 0.1779, 0.6606, 0.5354], ["O", "4c", 0.2193, 0.1753, 0.3747], ["O", "4c", 0.2441, 0.6685, 0.8481], ["O", "4c", 0.3257, 0.1752, 0.6744], ["O", "4c", 0.3944, 0.0925, 0.0641], ["O", "4c", 0.399, 0.5996, 0.3815], ["O", "4c", 0.4277, 0.6935, 0.051]], "relaxed_in": "r²SCAN", "starting_structure": "a calculated one from the Materials Project"}, "values": {"gap_slope_with_pressure_meV_per_GPa": 36.3, "gap_slope_with_log_volume_eV": -2.37, "least_direct_gap_slope_with_log_volume_eV": -2.37, "hydrostatic_bulk_modulus_GPa": 65.4}, "ground_state": {"method": "r²SCAN", "program": "dft", "energy_above_hull_meV_per_atom": 2, "band_gap_eV": 5.62, "magnetic_order": "none"}, "notes_on_the_results": {"notes": ["With 2% less and more volume (steps of 0.02 in ln V), and the shape and atoms relaxed, the pressure changes by +1.38 and −1.24 GPa, which is a bulk modulus of 65.4 GPa. Each 1% of volume changes a by 0.22%, b by 0.25% and c by 0.53%.", "The r²SCAN gap changes by +48 meV when squeezed and by −47 meV when stretched, so dE/d ln V is −2.37 eV and dE/dP is 36.3 meV per GPa.", "The gap stays direct, so the least direct gap has nearly the same slope."]}, "run_times": {"this_property": ["r²SCAN relaxation in a fixed cell, 8 runs (78 atoms, 54 k-points): from 59 s (2 steps) to 3.4 min (8 steps) on 16 vCPUs (Intel Xeon), summing to 16 min.", "r²SCAN single point with band energies, 3 runs (78 atoms, 3×3×3 k-mesh): from 49 s (bands at 33 k-points) to 61 s (bands at 42 k-points) on 16 vCPUs (Intel Xeon), summing to 2.8 min.", "Together these used 5.0 vCPU-hours."]}}